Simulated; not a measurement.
{"formula": "CaAgSb", "space_group": "Pnma", "property": "point defect", "of": {"defect": "Fe on Ca's site"}, "method": {"name": "DD-RSH-CAM supercell at one k-point, with the atoms held where r²SCAN left them after a search in PBEsol, and corrected for its size", "program": "VASP 6.6.1, with our DFT code for the band gap and the permittivities, and pydefect 0.10.1 for the correction", "known_error": "Only four levels of V to Ni in semiconductors were checked, which were 0.5 eV from measured ones on average and up to 1.2."}, "notes": ["Charges from +2 to −2 were calculated, in a supercell of 48 atoms whose images lie 11.5 Å apart. There, at one mean-value k-point, away from Γ, VASP relaxed 25 defect structures with PBEsol, and then, with r²SCAN, the best at each charge that the defect held. A relaxation stops, often at its first step in the second functional, once it is predicted to gain under 4 meV more in the first or 8 meV in the second, and that gain is counted. One that runs out of steps may have up to 50 meV left. The size correction (after Kumagai and Oba) uses a static permittivity of 19 to 21 by axis.", "Where Fe has a partly filled d or f shell, its levels are less sure, since its structures and spins are r²SCAN's, and a hybrid too can misplace such a shell.", "An electron that might trap itself beside it wasn't sought. Places off the site weren't searched at a charge of 0, and so small an ion may lie lower at one. Only the nearest neighbours are listed, so longer bonds may be left out.", "The remaining notes are on the crystal's structure and ground state.", "A real form can lie above another if it is made at high pressure or temperature. DFT can also misrank two forms, as r²SCAN puts rutile above anatase, and hcp Co above bcc."], "caution": "The crystal's structure or ground state is in some doubt; see the notes after the results.", "structure": {"cell": {"a": 7.713, "b": 4.586, "c": 8.47}, "sites": [["Ca", "4c", 0.0223, 0.25, 0.1932], ["Ag", "4c", 0.1382, 0.25, 0.5634], ["Sb", "4c", 0.2566, 0.25, 0.8847]], "relaxed_in": "r²SCAN", "starting_structure": "a measured one from the Crystallography Open Database"}, "values": {"host_band_gap_eV": 0.42, "stable_charges": [0], "transition_levels": []}, "ground_state": {"method": "r²SCAN", "program": "our DFT code", "energy_above_hull_meV_per_atom": 7, "magnetic_order": "none"}, "notes_on_the_results": {"notes": ["VASP then ran DD-RSH-CAM on three of the defect's structures and on the perfect cell, with the atoms held. Those are the states that were stable in r²SCAN or might become so, and the hybrid hasn't tested any other charge. The valence-band top is the perfect cell's highest level, moved by r²SCAN's step from its k-point to the true top, and the gap of 0.4 eV is DD-RSH-CAM's by our DFT code. These values leave out spin–orbit coupling, which narrows the ground state's gap by 0.07 eV. DD-RSH-CAM's share of exact exchange falls from 100% at short range to 7% at long range, which is the inverse of the crystal's electronic permittivity, and is half way between at 0.4 Å.", "The defect is neutral at every Fermi level, with no level found in the gap. No positive state was found to be stable in the gap. No negative state was found to be stable in the gap.", "Counting from the valence-band top, the study from r²SCAN's energies, in HSE06's gap of 0.4 eV, has (0/−1) at 0.04 eV. That puts (0/−1) 0.38 eV below HSE06's conduction-band bottom.", "At a charge of 0, with four unpaired electrons and 98% of the atoms' spin on one Fe, it has 3 Sb at 2.69 to 2.76 Å and 2 Ag at 2.88 to 3.03 Å, where Ca had 5 Sb at 3.18 to 3.29 Å and 6 Ag at 3.26 to 3.67 Å, and lies 1.2 Å off the site.", "In DD-RSH-CAM some of the charge is in a band at a charge of −2, so that state is left out.", "The remaining notes are on the crystal's structure and ground state.", "The crystal lies 7 meV per atom above another structure of this formula, one built by analogy with a form of CaAgAs, in space group P-62m.", "In r²SCAN, a gap as narrow as this crystal's is often half the real one, or less."]}, "run_times": {"this_property": ["Our DFT code, r²SCAN DFPT permittivity and Born charges with their ground state (12 atoms, 144 k-points, further k-points of its own for the field's response): 3.4 min on 16 vCPUs (AMD EPYC).", "Our DFT code, RPA@r²SCAN dielectric matrix at one q-point with its ground state (12 atoms, 2 k-points, 1,250 empty bands, 150 eV screening cutoff): 38 s on 16 vCPUs (AMD EPYC).", "Our DFT code, DD-RSH-CAM single point (12 atoms, 54 k-points): 98 s on 16 vCPUs (AMD EPYC).", "Our DFT code, DD-RSH-CAM's screened stand-in single point with band energies, 4 runs (12 atoms, 54 k-points): from 2.4 min (bands at 4 k-points) to 4.2 min (bands at 8 k-points) on 16 vCPUs (AMD EPYC), summing to 13 min.", "Our DFT code, r²SCAN single point (12 atoms, 45 k-points): 9 s on 4 vCPUs (AMD EPYC).", "Our DFT code, HSE06 single point with band energies, 4 runs (12 atoms, 54 k-points): from 2.4 min (bands at 4 k-points) to 4.7 min (bands at 13 k-points) on 16 vCPUs (AMD EPYC), summing to 13 min.", "Our DFT code, r²SCAN single point with band energies (12 atoms, 72 k-points, bands at 4 k-points): 13 s on 4 vCPUs (AMD EPYC).", "Our DFT code, r²SCAN DFPT Γ-point phonons, permittivity and Born charges with their ground state (12 atoms, 144 k-points, further k-points of its own for the field's response): 4.0 min on 16 vCPUs (AMD EPYC).", "pydefect, finite-size charge corrections, 28 runs: 2 to 3 s each on 4 vCPUs, summing to 60 s.", "Its runs, timed or not, include those on the perfect crystal, and the semilocal search for the defect's structures."]}}